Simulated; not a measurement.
{"material": "Fd-3m LaNi₂(110) on P4₂/mnm Ti₂N(110)", "family": "joints between two conductors", "design": {"substrate": "Ti2N", "film": "LaNi2", "fit": 1}, "method": "One abrupt interface between two stoichiometric slabs in vacuum, at 0 K, with the film strained to the substrate. Indices are on the axes of each space group's standard setting. Each crystal was relaxed beforehand in r²SCAN+rVV10 in VASP. The learned potential PET-MAD ranked its faces and endings, and with D3 chose the arrangement, and but for magnetic metals and some other magnets set the film's thinning and inner displacements and each slab's far face, which DFT holds as they are. r²SCAN+rVV10 in our DFT code (PAW, 480 eV, dipole correction) relaxed up to 6 Å on each side of the interface, and the same atoms of each slab alone, for up to three pairs of endings. The values are those of the pair with the highest work of separation less the cost of its two cuts, which is the potential's less what the bare slabs gain in DFT.", "check_against_measurements": {"summary": "The works were compared with published values for 30 pairs. The 6 pairs of solid elements, whose values rest on estimated surface energies, were 0.27 J/m² off (root mean square), but the 24 of a metal on a carbide, nitride or boride, mostly measured as liquid drops and then raised by 28% (the median by which the solid metals' calculated surface energies exceed their liquids' measured surface tensions), were 1.3 J/m² too high on average, and their differences hardly beat predicting none (1.15 against 1.26 J/m²). The work functions of 41 faces, nearly all of elements, were 0.31 eV off, and 0.11 eV too low on average. Works between other compounds, and the distance, are unchecked. About a fifth of the library was added after this comparison: most of its magnets, ordered alloys and semimetals, every crystal of over 24 atoms, and those with Pr, Nd or a noble gas.", "properties": {"work of separation": {"bar": "missed, with an error in a change of 1.18 J/m², against a bar of 0.45 and 1.44 for predicting no change", "least_change_taken_as_resolved": "1.45 J/m²"}, "contact potential": {"bar": "missed, with an error in a change of 0.41 eV, against a bar of 0.30 and 0.82 for predicting no change", "least_change_taken_as_resolved": "0.45 eV"}}}, "warnings": ["Nothing tests how far the two crystals would react in time, or whether this interface could be grown. Other faces, endings or oxygen contents can give very different values."], "caution": "Some of these results are doubtful; see the notes after them.", "substrate": {"formula": "Ti2N", "space_group": "P4_2/mnm", "lattice_lengths_A": [4.933, 4.933, 3.024], "face": "(110)", "cells_in_the_ending": 1, "outer_planes_before_relaxing": "Ti, Ti at 0.7 Å, Ti₂N₂ at 2.1 Å", "on_the_relaxed_bare_face": "each element's outermost atom lies at a depth of 0.0 Å for Ti and 1.8 Å for N", "bare_work_function_eV": 3.41}, "film": {"formula": "LaNi2", "space_group": "Fd-3m", "lattice_lengths_A": [7.277, 7.277, 7.277], "face": "(110)", "cells_in_the_ending": 1, "outer_planes_before_relaxing": "Ni₂, La₂Ni₂ at 1.3 Å, Ni₂ at 2.6 Å", "on_the_relaxed_bare_face": "each element's outermost atom lies at a depth of 0.0 Å for La and 1.3 Å for Ni", "note": "The lattice lengths are the unstrained crystal's, and the bare levels the strained film's.", "bare_work_function_eV": 2.68}, "fit": "3 cells of LaNi₂(110) on 5 of Ti₂N(110), with [001] along [1-10], in 105.5 Å² and 210 atoms; the film is strained by −2.1% and −4.1% in the plane and +4.4% along its normal", "values": {"work_of_separation_J_per_m2": 3.8, "shortest_distance_across_A": 2.31, "contact_potential_eV": -0.74}, "standard_errors": {}, "definitions": {"work_of_separation_J_per_m2": "The energy to part the interface into two relaxed slabs, with the film still strained.", "shortest_distance_across_A": "The shortest distance between an atom of the substrate and one of the film.", "contact_potential_eV": "The film's work function less the substrate's, on the bare faces that join."}, "search": ["the learned potential PET-MAD, with D3's dispersion, relaxed 48 placings of 6 pairs of endings, and has a work of separation of 4.26 J/m² for this one", "Ti₂N ends, before relaxing and in one cell of its face, in Ti, Ti at 0.7 Å, Ti₂N₂ at 2.1 Å", "LaNi₂ ends, before relaxing and in one cell of its face, in Ni₂, La₂Ni₂ at 1.3 Å, Ni₂ at 2.6 Å"], "other_endings": ["in the same DFT with Ti₂N ending in Ti, Ti₂N₂ at 1.4 Å, Ti at 2.8 Å, which ranks 0.27 J/m² behind: contact potential −1.00 eV and work of separation 3.45 J/m², with a bare work function of 3.68 eV for Ti₂N and Ni–Ti nearest across (its joined cell's furthest atom, of La, moved 1.05 Å; less sure, for a rearranged bare slab)", "in the same DFT with Ti₂N ending in Ti₂N₂, Ti at 1.4 Å, Ti at 2.1 Å, which ranks 1.03 J/m² behind: contact potential −0.36 eV and work of separation 2.77 J/m², with a bare work function of 3.03 eV for Ti₂N and Ni–N nearest across (its joined cell's furthest atom, of La, moved 0.88 Å; less sure, for a rearranged bare slab)"], "bonding": "shortest distance across 2.31 Å (Ni–Ti, the film's atom first); contacts within 1.17 times their covalent radii and 0.7 Å of both atoms' shortest: Ni–Ti 31.3 per nm² at 2.31–3.06 Å, La–Ti 3.8 per nm² at 3.10–3.23 Å", "structure": {"cell_A": [[0.0, 6.977, 0.0], [-15.118, 0.0, 0.0], [0.0, 0.0, 40.32]], "symbols": "Ti Ti N N Ti Ti Ti Ti N N Ti Ti Ti Ti N N Ti Ti Ti Ti N N Ti Ti Ti Ti N N Ti Ti Ti Ti N N Ti Ti Ti Ti N N Ti Ti Ti Ti N N Ti Ti Ti Ti N N Ti Ti Ti Ti N N Ti Ti Ti Ti N N Ti Ti Ti Ti N N Ti Ti Ti Ti N N Ti Ti Ti Ti N N Ti Ti Ti Ti N N Ti Ti Ti Ti N N Ti Ti Ti Ti N N Ti Ti Ti Ti N N Ti Ti Ti Ti N N Ti Ti Ti Ti N N Ti Ti La La Ni Ni Ni Ni La La Ni Ni Ni Ni La La Ni Ni Ni Ni La La Ni Ni Ni Ni La La Ni Ni Ni Ni La La Ni Ni Ni Ni La La Ni Ni Ni Ni La La Ni Ni Ni Ni La La Ni Ni Ni Ni La La Ni Ni Ni Ni La La Ni Ni Ni Ni La La Ni Ni Ni Ni La La Ni Ni Ni Ni La La Ni Ni Ni Ni La La Ni Ni Ni Ni", "substrate_atoms": 120, "positions_from_the_learned_potential_A": [[-10.58, 5.56, 7.47], [-10.58, 1.41, 7.47], [-12.1, 6.97, 7.25], [-10.58, 3.48, 7.45], [-12.09, 3.49, 8.72], [-12.09, 6.97, 9.41], [-10.58, 2.07, 10.83], [-10.58, 4.9, 10.83], [-12.1, 3.49, 10.8], [-10.58, 6.97, 10.83], [-12.09, 0.0, 12.22], [-12.09, 3.49, 12.87], [-10.58, 5.56, 14.29], [-10.58, 1.42, 14.29], [-12.09, 0.0, 14.29], [-10.58, 3.49, 14.29], [-12.1, 3.5, 15.68], [-12.1, 6.97, 16.34], [-10.58, 2.07, 17.68], [-10.59, 4.9, 17.75], [-12.1, 3.49, 17.7], [-10.59, 0.0, 17.77], [-12.09, 0.02, 19.14], [-12.09, 3.44, 19.74], [-7.56, 5.56, 7.47], [-7.56, 1.41, 7.47], [-9.07, 6.97, 7.25], [-7.56, 3.48, 7.45], [-9.07, 3.49, 8.72], [-9.07, 6.97, 9.41], [-7.56, 2.07, 10.83], [-7.56, 4.9, 10.83], [-9.07, 3.49, 10.8], [-7.56, 6.97, 10.83], [-9.07, 0.0, 12.22], [-9.07, 3.49, 12.87], [-7.56, 5.56, 14.29], [-7.56, 1.42, 14.29], [-9.07, 0.0, 14.29], [-7.56, 3.49, 14.29], [-9.06, 3.51, 15.69], [-9.06, 6.96, 16.35], [-7.57, 2.07, 17.73], [-7.54, 4.89, 17.81], [-9.07, 3.49, 17.73], [-7.55, 6.96, 17.81], [-9.1, 0.03, 19.14], [-9.16, 3.42, 19.76], [-4.54, 5.56, 7.47], [-4.54, 1.41, 7.47], [-6.05, 6.97, 7.25], [-4.54, 3.48, 7.45], [-6.05, 3.49, 8.72], [-6.05, 6.97, 9.41], [-4.54, 2.07, 10.83], [-4.54, 4.9, 10.83], [-6.05, 3.49, 10.8], [-4.54, 6.97, 10.83], [-6.05, 0.0, 12.22], [-6.05, 3.49, 12.87], [-4.54, 5.56, 14.29], [-4.54, 1.42, 14.29], [-6.05, 0.0, 14.29], [-4.54, 3.49, 14.29], [-6.05, 3.49, 15.71], [-6.05, 6.96, 16.36], [-4.5, 2.08, 17.77], [-4.57, 4.9, 17.77], [-6.05, 3.47, 17.78], [-4.53, 6.98, 17.78], [-6.03, 0.15, 19.17], [-6.03, 3.17, 19.87], [-1.51, 5.56, 7.47], [-1.51, 1.41, 7.47], [-3.03, 6.97, 7.25], [-1.51, 3.48, 7.45], [-3.02, 3.49, 8.72], [-3.02, 6.97, 9.41], [-1.51, 2.07, 10.83], [-1.51, 4.9, 10.83], [-3.02, 3.49, 10.8], [-1.51, 6.97, 10.83], [-3.02, 0.0, 12.22], [-3.02, 3.49, 12.87], [-1.51, 5.56, 14.29], [-1.51, 1.42, 14.29], [-3.02, 0.0, 14.29], [-1.51, 3.49, 14.29], [-3.03, 3.49, 15.71], [-3.02, 0.01, 16.36], [-1.53, 2.08, 17.79], [-1.5, 4.91, 17.74], [-3.02, 3.51, 17.78], [-1.52, 0.01, 17.81], [-3.04, 6.84, 19.18], [-3.03, 3.78, 19.85], [-13.61, 5.56, 7.47], [-13.61, 1.41, 7.47], [-0.0, 6.97, 7.25], [-13.61, 3.48, 7.45], [-0.0, 3.49, 8.72], [-0.0, 6.97, 9.41], [-13.61, 2.07, 10.83], [-13.61, 4.9, 10.83], [-0.0, 3.49, 10.8], [-13.61, 6.97, 10.83], [0.0, 0.0, 12.22], [0.0, 3.49, 12.87], [-13.61, 5.56, 14.29], [-13.61, 1.42, 14.29], [0.0, 0.0, 14.29], [-13.61, 3.49, 14.29], [-0.0, 3.48, 15.69], [-0.01, 0.01, 16.35], [-13.6, 2.06, 17.72], [-13.6, 4.89, 17.72], [-0.0, 3.48, 17.73], [-13.6, 6.96, 17.78], [-15.1, 6.97, 19.14], [-15.05, 3.44, 19.76], [-0.76, 1.19, 33.07], [-3.28, 5.75, 33.06], [-4.55, 3.46, 32.47], [-2.03, 3.46, 32.47], [-3.28, 1.57, 31.52], [-0.76, 5.36, 31.51], [-3.28, 4.43, 30.05], [-0.76, 2.49, 30.06], [-2.03, 6.95, 30.21], [-4.55, 6.95, 30.21], [-0.77, 5.23, 28.75], [-3.29, 1.7, 28.75], [-0.77, 0.89, 27.43], [-3.29, 6.04, 27.43], [-4.55, 3.47, 27.43], [-2.03, 3.46, 27.43], [-3.28, 1.72, 26.12], [-0.75, 5.21, 26.08], [-3.22, 4.29, 24.85], [-0.67, 2.5, 24.75], [-2.01, 6.97, 24.78], [-4.55, 6.95, 24.84], [-0.77, 5.27, 23.4], [-3.32, 1.75, 23.52], [-1.01, 1.11, 21.85], [-3.29, 6.02, 22.28], [-4.55, 3.48, 22.1], [-2.07, 3.47, 22.13], [-3.88, 1.69, 20.54], [-1.1, 5.28, 20.72], [-5.8, 1.19, 33.07], [-8.32, 5.75, 33.06], [-9.59, 3.46, 32.47], [-7.07, 3.46, 32.47], [-8.32, 1.57, 31.52], [-5.8, 5.36, 31.51], [-8.32, 4.43, 30.05], [-5.8, 2.49, 30.06], [-7.07, 6.95, 30.21], [-9.59, 6.95, 30.21], [-5.81, 5.23, 28.75], [-8.32, 1.7, 28.75], [-5.81, 0.89, 27.43], [-8.33, 6.04, 27.43], [-9.59, 3.47, 27.43], [-7.07, 3.46, 27.43], [-8.35, 1.73, 26.08], [-5.81, 5.21, 26.12], [-8.42, 4.45, 24.73], [-5.87, 2.63, 24.86], [-7.09, 6.94, 24.78], [-9.59, 6.95, 24.71], [-5.78, 5.18, 23.55], [-8.32, 1.65, 23.41], [-5.78, 0.89, 22.29], [-8.05, 5.77, 21.78], [-9.56, 3.43, 22.14], [-7.02, 3.44, 22.17], [-7.94, 1.66, 20.75], [-5.16, 5.28, 20.48], [-10.84, 1.19, 33.07], [-13.36, 5.75, 33.06], [-14.63, 3.46, 32.47], [-12.11, 3.46, 32.47], [-13.36, 1.57, 31.52], [-10.84, 5.36, 31.51], [-13.36, 4.43, 30.05], [-10.84, 2.49, 30.06], [-12.11, 6.95, 30.21], [-14.63, 6.95, 30.21], [-10.84, 5.23, 28.75], [-13.36, 1.7, 28.75], [-10.84, 0.89, 27.43], [-13.37, 6.04, 27.43], [-14.63, 3.47, 27.43], [-12.1, 3.46, 27.43], [-13.35, 1.72, 26.08], [-10.86, 5.21, 26.08], [-13.34, 4.45, 24.72], [-10.88, 2.49, 24.74], [-12.11, 6.95, 24.68], [-14.62, 6.95, 24.7], [-10.82, 5.27, 23.33], [-13.38, 1.65, 23.33], [-10.72, 0.95, 21.92], [-13.45, 5.94, 21.86], [-14.65, 3.5, 22.14], [-12.1, 3.46, 22.14], [-13.48, 1.71, 20.74], [-10.71, 5.21, 20.72]], "relaxed_positions_A": [[-10.58, 5.56, 7.47], [-10.58, 1.41, 7.47], [-12.1, 6.97, 7.25], [-10.58, 3.48, 7.45], [-12.09, 3.49, 8.72], [-12.09, 6.97, 9.41], [-10.58, 2.07, 10.83], [-10.58, 4.9, 10.83], [-12.1, 3.49, 10.8], [-10.58, 6.97, 10.83], [-12.09, 0.0, 12.22], [-12.09, 3.49, 12.87], [-10.58, 5.56, 14.29], [-10.58, 1.42, 14.29], [-12.09, 0.0, 14.29], [-10.58, 3.49, 14.29], [-12.09, 3.49, 15.69], [-12.09, 6.97, 16.35], [-10.59, 2.07, 17.71], [-10.59, 4.9, 17.77], [-12.09, 3.48, 17.72], [-10.59, -0.0, 17.78], [-12.09, 0.0, 19.15], [-12.09, 3.47, 19.75], [-7.56, 5.56, 7.47], [-7.56, 1.41, 7.47], [-9.07, 6.97, 7.25], [-7.56, 3.48, 7.45], [-9.07, 3.49, 8.72], [-9.07, 6.97, 9.41], [-7.56, 2.07, 10.83], [-7.56, 4.9, 10.83], [-9.07, 3.49, 10.8], [-7.56, 6.97, 10.83], [-9.07, 0.0, 12.22], [-9.07, 3.49, 12.87], [-7.56, 5.56, 14.29], [-7.56, 1.42, 14.29], [-9.07, 0.0, 14.29], [-7.56, 3.49, 14.29], [-9.07, 3.5, 15.7], [-9.07, 6.96, 16.35], [-7.57, 2.06, 17.75], [-7.55, 4.88, 17.81], [-9.07, 3.49, 17.73], [-7.56, 6.96, 17.81], [-9.08, 0.03, 19.14], [-9.15, 3.45, 19.76], [-4.54, 5.56, 7.47], [-4.54, 1.41, 7.47], [-6.05, 6.97, 7.25], [-4.54, 3.48, 7.45], [-6.05, 3.49, 8.72], [-6.05, 6.97, 9.41], [-4.54, 2.07, 10.83], [-4.54, 4.9, 10.83], [-6.05, 3.49, 10.8], [-4.54, 6.97, 10.83], [-6.05, 0.0, 12.22], [-6.05, 3.49, 12.87], [-4.54, 5.56, 14.29], [-4.54, 1.42, 14.29], [-6.05, 0.0, 14.29], [-4.54, 3.49, 14.29], [-6.05, 3.49, 15.72], [-6.05, 6.96, 16.36], [-4.51, 2.08, 17.78], [-4.56, 4.9, 17.79], [-6.05, 3.47, 17.79], [-4.53, 6.98, 17.79], [-6.03, 0.11, 19.17], [-6.05, 3.21, 19.85], [-1.51, 5.56, 7.47], [-1.51, 1.41, 7.47], [-3.03, 6.97, 7.25], [-1.51, 3.48, 7.45], [-3.02, 3.49, 8.72], [-3.02, 6.97, 9.41], [-1.51, 2.07, 10.83], [-1.51, 4.9, 10.83], [-3.02, 3.49, 10.8], [-1.51, 6.97, 10.83], [-3.02, 0.0, 12.22], [-3.02, 3.49, 12.87], [-1.51, 5.56, 14.29], [-1.51, 1.42, 14.29], [-3.02, 0.0, 14.29], [-1.51, 3.49, 14.29], [-3.02, 3.48, 15.72], [-3.02, 0.01, 16.36], [-1.52, 2.08, 17.8], [-1.5, 4.91, 17.75], [-3.02, 3.5, 17.79], [-1.51, 0.01, 17.81], [-3.04, 6.87, 19.18], [-3.02, 3.74, 19.84], [-13.61, 5.56, 7.47], [-13.61, 1.41, 7.47], [-0.0, 6.97, 7.25], [-13.61, 3.48, 7.45], [0.0, 3.49, 8.72], [-0.0, 6.97, 9.41], [-13.61, 2.07, 10.83], [-13.61, 4.9, 10.83], [-0.0, 3.49, 10.8], [-13.61, 6.97, 10.83], [0.0, 0.0, 12.22], [0.0, 3.49, 12.87], [-13.61, 5.56, 14.29], [-13.61, 1.42, 14.29], [0.0, 0.0, 14.29], [-13.61, 3.49, 14.29], [-0.0, 3.48, 15.7], [-0.0, 0.01, 16.35], [-13.6, 2.07, 17.75], [-13.6, 4.9, 17.72], [0.0, 3.48, 17.73], [-13.6, 6.97, 17.78], [-15.1, 6.95, 19.15], [-15.05, 3.48, 19.76], [-0.75, 1.2, 33.16], [-3.27, 5.76, 33.14], [-4.55, 3.47, 32.56], [-2.02, 3.47, 32.56], [-3.28, 1.58, 31.61], [-0.76, 5.36, 31.6], [-3.28, 4.44, 30.14], [-0.76, 2.5, 30.14], [-2.03, 6.96, 30.3], [-4.54, 6.96, 30.3], [-0.76, 5.24, 28.84], [-3.28, 1.71, 28.84], [-0.76, 0.89, 27.52], [-3.28, 6.05, 27.52], [-4.55, 3.48, 27.52], [-2.02, 3.47, 27.52], [-3.28, 1.72, 26.19], [-0.74, 5.2, 26.15], [-3.21, 4.33, 24.92], [-0.66, 2.46, 24.79], [-2.02, 6.97, 24.83], [-4.54, 6.96, 24.89], [-0.77, 5.26, 23.48], [-3.32, 1.76, 23.6], [-1.02, 1.14, 21.82], [-3.31, 5.99, 22.27], [-4.55, 3.48, 22.18], [-2.07, 3.46, 22.2], [-3.82, 1.72, 20.61], [-1.09, 5.26, 20.79], [-5.79, 1.2, 33.16], [-8.31, 5.76, 33.14], [-9.59, 3.47, 32.56], [-7.06, 3.47, 32.56], [-8.32, 1.58, 31.61], [-5.8, 5.36, 31.6], [-8.32, 4.44, 30.14], [-5.8, 2.5, 30.14], [-7.07, 6.96, 30.3], [-9.58, 6.96, 30.3], [-5.8, 5.24, 28.84], [-8.32, 1.71, 28.84], [-5.8, 0.89, 27.52], [-8.32, 6.05, 27.52], [-9.59, 3.48, 27.52], [-7.06, 3.47, 27.52], [-8.35, 1.75, 26.15], [-5.81, 5.23, 26.19], [-8.44, 4.5, 24.79], [-5.88, 2.62, 24.93], [-7.07, 6.95, 24.83], [-9.59, 6.97, 24.76], [-5.77, 5.18, 23.62], [-8.32, 1.68, 23.49], [-5.77, 0.94, 22.28], [-8.05, 5.78, 21.8], [-9.58, 3.44, 22.19], [-7.02, 3.48, 22.21], [-7.98, 1.69, 20.8], [-5.23, 5.25, 20.56], [-10.83, 1.2, 33.16], [-13.35, 5.76, 33.14], [-14.62, 3.47, 32.56], [-12.1, 3.47, 32.56], [-13.36, 1.58, 31.61], [-10.84, 5.36, 31.6], [-13.35, 4.44, 30.14], [-10.83, 2.5, 30.14], [-12.1, 6.96, 30.3], [-14.62, 6.96, 30.3], [-10.84, 5.24, 28.84], [-13.36, 1.71, 28.84], [-10.84, 0.89, 27.52], [-13.36, 6.05, 27.52], [-14.63, 3.48, 27.52], [-12.1, 3.47, 27.52], [-13.35, 1.73, 26.15], [-10.86, 5.22, 26.15], [-13.33, 4.48, 24.8], [-10.88, 2.47, 24.81], [-12.1, 6.96, 24.75], [-14.62, 6.95, 24.76], [-10.84, 5.28, 23.41], [-13.37, 1.66, 23.41], [-10.73, 1.0, 21.91], [-13.46, 5.94, 21.89], [-14.63, 3.5, 22.19], [-12.1, 3.47, 22.19], [-13.46, 1.74, 20.79], [-10.74, 5.2, 20.78]], "largest_force_eV_per_A": 0.021}, "notes_on_the_results": {"warnings": ["Alone, the slab of LaNi₂ has rearranged, moving an atom of La by 2.6 Å. Its bare levels are that slab's, and the work is measured against it."]}, "run_times": ["structure search with the learned potential PET-MAD and D3 (210 atoms): 759 s on 16 vCPUs (AMD EPYC).", "r²SCAN+rVV10 relaxation of a slab in our DFT code, 6 runs (120 to 210 atoms): 65 to 2,197 s each on 16 vCPUs (AMD EPYC, Intel Xeon).", "r²SCAN+rVV10 single point of a slab in our DFT code, 3 runs (210 atoms): 490 to 702 s each on 60 vCPUs (Intel Xeon).", "r²SCAN+rVV10 single point of a slab in our DFT code, 3 runs (120 atoms): 82 to 247 s each on 16 vCPUs (AMD EPYC).", "r²SCAN+rVV10 relaxation of a slab in our DFT code (90 atoms): 1,817 s on 16 vCPUs (AMD EPYC).", "r²SCAN+rVV10 single point of a slab in our DFT code (90 atoms): 1,508 s on 16 vCPUs (Intel Xeon)."]}